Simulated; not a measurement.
{"formula": "Sc2Cr2C3", "space_group": "C2/m", "property": "magnetocrystalline anisotropy and orbital moments", "method": {"name": "r²SCAN with spin–orbit coupling, in the projected form, by second variation, summed by tetrahedra", "program": "dft", "known_error": "On 20 ferromagnetic metals in our tests, given their measured structures and orders, it had the measured easy direction for 16 and the anisotropy constant within a factor of two for 10, but another order can reverse its sign. r²SCAN has no unique form for spins that can tilt. On 60 random magnets with small cells, in the DFT code but with smearing, older PAW data and coarser k-meshes, the spin–orbit part in its multicollinear form, which we trust less, differed from the projected form's by a median of 21%, and had the other sign for 6. In the projected form, second variation came within 10% of self-consistent runs for 56 of the 58 of those that had both."}, "notes": ["In the calculated order, spins are opposed in all of the Cr–Cr pairs at 2.60 Å and in none at 3.17 Å. The real crystal's pattern can be another.", "The anisotropy is for 0 K, and includes the dipolar energy. We haven't tested the orbital moments against measurements.", "The remaining notes are on the crystal's structure and ground state.", "r²SCAN puts the magnetic metals Cr, Fe and Co too low in energy beside many of their compounds, so one that has been made can seem unstable, most of all where that element is among its competing phases."], "caution": "The crystal's structure or ground state is in some doubt; see the notes after the results.", "values": {"anisotropy_constant_MJ_per_m3": 0.0004, "anisotropy_energy_meV_per_magnetic_atom": 0.0001, "hard_axis": "[0.33 0 1]", "direction_is_clear_of_the_k_point_error": false, "orbital_moments_μB": {"spins along [1 0 −0.80]": {"Cr": -0.007}, "spins along b": {"Cr": -0.007}}}, "structure": {"cell": {"a": 10.368, "b": 3.165, "c": 5.273, "beta": 108.33}, "sites": [["Sc", "4i", 0.386, 0, 0.6867], ["Cr", "4i", 0.1508, 0, 0.8767], ["C", "2a", 0, 0, 0], ["C", "4i", 0.2773, 0, 0.2453]], "relaxed_in": "r²SCAN", "starting_structure": "a calculated one, made by putting other elements into a structure from the Materials Project or the Crystallography Open Database and relaxing it with the learned potential PET-OMat"}, "ground_state": {"method": "r²SCAN", "program": "dft", "energy_above_hull_meV_per_atom": 29, "magnetic_order": "antiferromagnetic", "kind_of_order_is_decided_in_this_method": false}, "notes_on_the_results": {"notes": ["Spin–orbit coupling is added to the collinear state by second variation. In r²SCAN the spin moments within atomic spheres are Cr ±0.47 μB.", "The easiest direction comes out as [1 0 −0.80]. Spins along b cost 0.0001 meV per magnetic atom more, and along [0.33 0 1], the hardest, 0.0172. The barrier between the first two is K = 0.0004 MJ/m³, to within about 0.0356 from the k-points and how they are summed. K is too near its error, so which direction is easier isn't settled.", "In meV per magnetic atom, the energy along b less that along [1 0 −0.80] is made of +0.0030 from spin–orbit coupling in second variation with smearing, −0.0021 from removing the smearing and −0.0008 from the dipolar fields between the atoms (without a sample's shape). Half the change in each element's spin–orbit energy is Sc +0.0005, Cr +0.0025, C +0.0000. That splits what two elements cause together equally between them, and would add up to the first part if second order were exact. The shares leave out what removing the smearing adds, so they are at best a rough guide to which element causes the anisotropy.", "Orbital moments are means over a site's atoms, projected on orthogonalised (Löwdin) atomic orbitals, in second variation, and positive where parallel to the atom's spin.", "The dipolar part is summed over the spin density of the run without spin–orbit coupling. It leaves out each atom's field on itself, taking an atom to be all the points that lie nearest to it. With touching spheres as the atoms, it would be −0.0009 meV per magnetic atom, in place of −0.0008.", "In its projected form, r²SCAN sees the spin density only along the direction that is being tested, so a tilt of the spins away from that direction has no exchange field.", "The finest k-mesh has 4,200 points. The directions' energies are summed on it by tetrahedra, which have no smearing but converge more slowly with the k-mesh. The density, the spin and orbital moments and the elements' shares have a Gaussian smearing of 0.1 eV. The PAW data and the cutoff, of 528 eV, are the defaults of the DFT code.", "The remaining notes are on the crystal's structure and ground state.", "The crystal lies 29 meV per atom above another structure of this formula, one built by analogy with a form of Sc₂V₂C₃, in space group C2/m too but with its atoms arranged differently.", "The magnetic order is undecided, since the lowest states are too close to rank with confidence. DFT often gives a metal weak moments that the real one lacks, so this one's may not be real."]}, "run_times": {"this_property": ["r²SCAN single point (7 atoms, 525 k-points, spin-polarised): 86 s on 4 vCPUs (Intel Xeon).", "NumPy and SciPy, dipolar sum over the spin density: 4 s on 4 vCPUs (Intel Xeon).", "r²SCAN single point with force-theorem magnetic anisotropy, continued from the converged state (7 atoms, 525 k-points, 4,200-point k-mesh for the non-self-consistent bands, spin-polarised): 21 min on 4 vCPUs (Intel Xeon).", "Together these used 89 vCPU-minutes."]}}